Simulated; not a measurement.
{"formula": "SrRh2Al2", "space_group": "P4/nmm", "property": "plasma frequency and Fermi velocity", "method": {"name": "r²SCAN", "program": "The DFT code and BoltzTraP2 26.3.1", "known_error": "In our tests on 28 metals, its plasma frequencies missed the measured ones by 13% in the median and were mostly too high, most of all in the magnets Fe and FeSn, at 1.7 and 2.6 times the measured."}, "notes": ["BoltzTraP2 interpolated the bands from 660 irreducible k-points. The sums over the Fermi surface are at 300 K, without spin–orbit coupling. The plasma frequency is Drude's, unscreened. All electrons are taken to have one mean free path λ, which isn't calculated. Correlations that make electrons heavier are left out."], "caution": "The crystal's structure or ground state is in some doubt; see the notes after the results.", "values": {"plasma_frequency_eV": 3.5, "rms_fermi_velocity_1e5_m_per_s": 4.66, "resistivity_times_mean_free_path_1e-16_ohm_m2": 20.2, "lowest_plasma_frequency_eV": 2.15, "highest_plasma_frequency_eV": 4.01, "resistivity_times_mean_free_path_along_best_axis_1e-16_ohm_m2": 15.7, "resistivity_times_mean_free_path_along_worst_axis_1e-16_ohm_m2": 47.6}, "structure": {"origin_choice": 2, "cell": {"a": 4.349, "c": 10.062}, "sites": [["Sr", "2c", 0.25, 0.25, 0.2391], ["Rh", "2a", 0.75, 0.25, 0], ["Rh", "2c", 0.25, 0.25, 0.624], ["Al", "2b", 0.75, 0.25, 0.5], ["Al", "2c", 0.25, 0.25, 0.8843]], "relaxed_in": "r²SCAN", "starting_structure": "a calculated one from the Open Quantum Materials Database"}, "ground_state": {"method": "r²SCAN", "program": "dft", "energy_above_hull_meV_per_atom": 146, "magnetic_order": "none"}, "notes_on_the_results": {"notes": ["The plasma frequency is 4.01 eV in the ab plane and 2.15 along c, with a root mean square of 3.50. On their own k-mesh, these sums have 0.41 states per eV and atom at the Fermi level.", "The resistivity times λ is 15.7 × 10⁻¹⁶ Ω m² in the ab plane and 47.6 along c, with a harmonic mean of 20.2.", "The remaining notes are on the crystal's structure and ground state.", "Another structure of this formula, one built by analogy with a form of SrRh₂Ga₂, in space group Fddd, lies 22 meV per atom below the crystal."]}, "run_times": {"this_property": ["r²SCAN single point with band energies (10 atoms, 256 k-points, bands at 50 k-points): 22 s on 4 vCPUs (Intel Xeon).", "r²SCAN single point with band energies, 6 runs (10 atoms, 256 k-points): from 12 s (bands at 320 k-points) to 28 s (bands at 660 k-points) on 16 vCPUs (Intel Xeon), summing to 1.7 min.", "BoltzTraP2, band interpolation and Boltzmann transport, 4 runs (10 atoms, 8 bands): from 4 s (50 irreducible k-points) to 8 s (660 irreducible k-points) on 4 vCPUs (AMD EPYC), summing to 24 s.", "Together these used 30 vCPU-minutes."]}}